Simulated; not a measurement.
{"material": "Al(111) on SrF₂(111) (fluorite structure)", "family": "metal films on oxides and halides", "design": {"metal": "Al(111)", "substrate": "SrF2(111)"}, "interface": "Al(111) on SrF₂(111) (fluorite structure)", "metal_structure": "fcc", "model": "A clean film on a clean face, at 0 K. It is strained to a common cell with at least six of its atoms to a layer, and never to a smaller one or a multiple of that, even where the two lattices match, so it usually meets the face at many different sites. The work of adhesion is the work to part them, or twice the metal's surface energy if that is less. The contact angle follows from it by the Young–Dupré equation.", "method": "r²SCAN+rVV10 with PAW at 450 eV, in the DFT code. The learned potential PET-MAD searched for the face's reconstruction and the film's placing, and DFT relaxed the lowest that it found, with the ceramic's lower half held and the film's outer layers rigid. There is no dipole correction. Each material's crystal and surface energy, and an insulator's band edges, were calculated once beforehand, and aren't among this design's timed runs.", "check_against_measurements": {"summary": "The work of adhesion was compared with published wetting, mostly read at second hand (Harding 1970, Ogino 1973, Li 1992, Gladkikh 2015, and others). Nearly all is of liquid drops, whose works were divided by 0.78, the median ratio of the liquids' measured tensions to the calculated surface energies. On 46 pairs, changes were 0.73 J/m² off, against 0.84 for predicting none, but changes of substrate alone were no better than predicting none, and Fe, Co and Ni on silica came out about 1 J/m² too low. So the least change is supported only for a change of metal. A single contact angle, fitted to all pairs, does better, at 0.60. Pairs that reacted in the laboratory were left out, though some are allowed here, such as Ti on MgO. The angle was not scored, and the height and the barrier are unchecked. Three pairs that were found later, on Y₂O₃ and BaTiO₃, were missed by 0.4 to 0.6 J/m², and leave those figures nearly as they are. Only 16 of the listed crystals were compared, so the rest are unchecked, as are films of Sb, Bi and compounds.", "properties": {"work of adhesion": {"bar": "missed, with an error in a change of 0.73 J/m² where at most 0.45 was allowed, and 73% of signs right where 80% were needed", "least_change_taken_as_resolved": "0.8 J/m²"}}, "failed": {"a work of adhesion's change between two substrates": "an error in a change of 0.68 J/m², against a bar of 0.45 and 0.60 for predicting no change"}}, "known_limit": "The work to part is the strained film's, while the metal's surface energy is the unstrained one. The contact angle, the cap on the work of adhesion and any interface energy therefore mix the two, and may be biased where the strain changes the film's area by over 5%, as it does in this cell. The size of that bias wasn't calculated.", "work_of_adhesion_J_per_m2": 0.39, "work_to_part_J_per_m2": 0.39, "work_to_part_before_sides_relax_J_per_m2": 0.71, "work_to_part_by_PET_MAD_J_per_m2": 0.4, "given_back_as_sides_relax_J_per_m2": {"film": 0.21, "ceramic": 0.11}, "contact_angle_degrees": 128, "metal_surface_energy_J_per_m2": 1.03, "ceramic_surface_energy_mean_of_both_faces_J_per_m2": 0.53, "first_layer_above_highest_ceramic_atom_angstrom": 2.45, "first_layer_to_nearest_ceramic_atom": {"Al–F": {"least_angstrom": 1.98, "mean_angstrom": 3.01, "film_atoms": 9, "film_atoms_near_the_least": 3, "near_means_within_angstrom": 0.35}, "Al–Sr": {"least_angstrom": 3.42, "mean_angstrom": 3.74, "film_atoms": 9, "film_atoms_near_the_least": 6, "near_means_within_angstrom": 0.35}}, "in_the_top_angstrom_of_a_cell_of_the_bare_face": "1 F and 1 Sr", "area_angstrom2": 57.5, "film_principal_strains": [-0.0369, -0.0369], "angle_as_laid_between_film_shortest_in_plane_bond_and_face_shortest_repeat_degrees": 0.0, "k_mesh": [4, 4, 1], "electron_barrier_with_HSE06_edges_eV": 2.09, "ceramic_HSE06_gap_on_its_mesh_eV": 9.11, "barrier_range_over_the_middle_atoms_eV": 0.34, "barrier_definition": "The bulk's HSE06 conduction edge, lined up on the electrostatic potential at the slab's middle atoms, less the slab's r²SCAN+rVV10 Fermi level. The range is the span of those atoms' line-ups. That span is between single sites of a thin, relaxed slab, and isn't the mean's error. In 173 test designs the innermost atoms alone moved the mean by at most about 0.25 eV.", "bulk_HSE06_and_r2SCAN_edges_seconds_on_16_CPUs": 8, "structure_relaxed_by_PET_MAD": {"cell_angstrom": [[8.151, 0.0, 0.0], [4.075, 7.059, 0.0], [0.0, 0.0, 29.207]], "elements": ["F", "F", "F", "F", "Sr", "Sr", "Sr", "Sr", "F", "F", "F", "F", "F", "F", "F", "F", "Sr", "Sr", "Sr", "Sr", "F", "F", "F", "F", "F", "F", "F", "F", "Sr", "Sr", "Sr", "Sr", "F", "F", "F", "F", "Al", "Al", "Al", "Al", "Al", "Al", "Al", "Al", "Al", "Al", "Al", "Al", "Al", "Al", "Al", "Al", "Al", "Al", "Al", "Al", "Al", "Al", "Al", "Al", "Al", "Al", "Al", "Al", "Al", "Al", "Al", "Al", "Al", "Al", "Al", "Al"], "positions_angstrom": [[4.082, 2.352, 5.5], [6.12, 5.882, 5.5], [8.157, 2.352, 5.5], [10.195, 5.882, 5.5], [2.042, 1.176, 6.324], [4.08, 4.706, 6.324], [6.117, 1.176, 6.324], [8.155, 4.706, 6.324], [0.005, 0.001, 7.172], [2.043, 3.53, 7.172], [4.081, 0.001, 7.172], [6.118, 3.53, 7.172], [2.039, 1.176, 8.812], [4.077, 4.705, 8.812], [6.114, 1.176, 8.812], [8.152, 4.705, 8.812], [0.0, 0.0, 9.662], [2.038, 3.529, 9.662], [4.075, 0.0, 9.662], [6.113, 3.529, 9.662], [4.096, 2.362, 10.614], [6.116, 5.862, 10.612], [8.134, 2.363, 10.613], [10.189, 5.883, 10.469], [4.05, 7.042, 12.215], [2.041, 3.562, 12.216], [8.178, 7.044, 12.217], [6.112, 3.53, 12.397], [4.042, 2.334, 13.086], [6.115, 5.923, 13.084], [8.185, 2.336, 13.084], [10.189, 5.884, 12.856], [2.037, 1.179, 13.667], [3.948, 4.784, 14.026], [6.121, 1.032, 14.024], [8.281, 4.776, 14.024], [11.623, 5.06, 15.889], [10.199, 2.826, 16.69], [12.843, 7.414, 16.697], [8.764, 5.061, 15.89], [7.493, 2.74, 16.766], [10.19, 7.54, 15.89], [14.271, 5.116, 16.764], [12.905, 2.745, 16.756], [15.692, 7.422, 16.685], [12.895, 5.89, 19.047], [11.556, 3.572, 19.037], [14.29, 8.244, 19.059], [10.217, 5.891, 18.38], [8.874, 3.573, 19.04], [11.552, 8.214, 19.047], [15.688, 5.89, 19.032], [14.289, 3.539, 19.042], [17.028, 8.212, 19.03], [14.289, 6.682, 21.404], [12.931, 4.329, 21.404], [11.572, 1.976, 21.404], [11.572, 6.682, 21.404], [10.214, 4.329, 21.404], [8.855, 1.976, 21.404], [8.855, 6.682, 21.404], [7.497, 4.329, 21.404], [6.138, 1.976, 21.404], [11.572, 5.113, 23.707], [10.214, 2.76, 23.707], [12.931, 7.466, 23.707], [8.855, 5.113, 23.707], [7.497, 2.76, 23.707], [10.214, 7.466, 23.707], [14.289, 5.113, 23.707], [12.931, 2.76, 23.707], [15.648, 7.466, 23.707]]}, "structure_relaxed_by_DFT": {"cell_angstrom": [[8.151, 0.0, 0.0], [4.075, 7.059, 0.0], [0.0, 0.0, 29.207]], "elements": ["F", "F", "F", "F", "Sr", "Sr", "Sr", "Sr", "F", "F", "F", "F", "F", "F", "F", "F", "Sr", "Sr", "Sr", "Sr", "F", "F", "F", "F", "F", "F", "F", "F", "Sr", "Sr", "Sr", "Sr", "F", "F", "F", "F", "Al", "Al", "Al", "Al", "Al", "Al", "Al", "Al", "Al", "Al", "Al", "Al", "Al", "Al", "Al", "Al", "Al", "Al", "Al", "Al", "Al", "Al", "Al", "Al", "Al", "Al", "Al", "Al", "Al", "Al", "Al", "Al", "Al", "Al", "Al", "Al"], "positions_angstrom": [[4.082, 2.352, 5.5], [6.12, 5.882, 5.5], [8.157, 2.352, 5.5], [10.195, 5.882, 5.5], [2.042, 1.176, 6.324], [4.08, 4.706, 6.324], [6.117, 1.176, 6.324], [8.155, 4.706, 6.324], [0.005, 0.001, 7.172], [2.043, 3.53, 7.172], [4.081, 0.001, 7.172], [6.118, 3.53, 7.172], [2.039, 1.176, 8.812], [4.077, 4.705, 8.812], [6.114, 1.176, 8.812], [8.152, 4.705, 8.812], [0.0, 0.0, 9.662], [2.038, 3.529, 9.662], [4.075, 0.0, 9.662], [6.113, 3.529, 9.662], [4.088, 2.36, 10.563], [6.114, 5.868, 10.563], [8.139, 2.36, 10.565], [10.189, 5.882, 10.426], [4.045, 7.039, 12.145], [2.041, 3.569, 12.144], [8.187, 7.04, 12.143], [6.116, 3.53, 12.263], [4.052, 2.339, 13.086], [6.117, 5.912, 13.087], [8.179, 2.34, 13.088], [10.191, 5.883, 12.841], [2.04, 1.176, 13.517], [3.969, 4.765, 13.943], [6.112, 1.054, 13.942], [8.263, 4.77, 13.941], [11.62, 5.062, 15.837], [10.195, 2.828, 16.631], [12.852, 7.421, 16.62], [8.766, 5.061, 15.839], [7.479, 2.747, 16.706], [10.192, 7.532, 15.838], [14.269, 5.104, 16.707], [12.91, 2.748, 16.71], [15.696, 7.416, 16.63], [12.88, 5.888, 19.013], [11.546, 3.571, 19.009], [14.281, 8.244, 19.011], [10.2, 5.888, 18.289], [8.861, 3.571, 19.012], [11.539, 8.21, 19.012], [15.675, 5.887, 19.012], [14.274, 3.535, 19.018], [17.017, 8.213, 19.007], [14.295, 6.684, 21.375], [12.936, 4.331, 21.375], [11.578, 1.978, 21.375], [11.578, 6.684, 21.375], [10.22, 4.331, 21.375], [8.861, 1.978, 21.375], [8.861, 6.684, 21.375], [7.503, 4.331, 21.375], [6.144, 1.978, 21.375], [11.578, 5.115, 23.679], [10.22, 2.762, 23.679], [12.937, 7.468, 23.679], [8.861, 5.115, 23.679], [7.503, 2.762, 23.679], [10.22, 7.468, 23.679], [14.295, 5.115, 23.679], [12.937, 2.762, 23.679], [15.653, 7.468, 23.679]]}, "run_times": ["search of a film's placings with PET-MAD (72 atoms): 68 s on 16 vCPUs (AMD EPYC).", "r²SCAN+rVV10 relaxation of a slab, 5 runs (36 to 72 atoms): 22 to 330 s each on 16 vCPUs (AMD EPYC, Intel Xeon).", "r²SCAN+rVV10 levels of a slab (72 atoms): 39 s on 16 vCPUs (AMD EPYC)."]}